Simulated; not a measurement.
{"formula": "ScRu2Si", "space_group": "Cmcm", "property": "relaxed structure and formation energy", "method": {"name": "r²SCAN", "program": "dft", "known_error": "On alloys and other crystals with few anions or none in our tests, it missed measured formation enthalpies by 0.05 eV per atom and volumes by 1.5% on average. Its competing phases and elements may have used any of our builds. Put on one zero, their energies agreed within 0.13 meV per atom in nine of ten, but about one magnetic run in fifty ended in another state."}, "notes": ["A learned potential took the relaxation's first steps, and DFT finished it. No distortion of lower symmetry was looked for, except any that an order of spins or orbitals brings, so the crystal may be unstable against one.", "The hull is built from a list of measured and predicted phases of these elements, in the same method. Most of those were relaxed by a learned potential and then loosely by DFT, which in a few left the potential's cell as it was.", "In our tests the cohesive energies of 22 transition metals missed by 0.4 eV per atom on average, and a compound carries its elements' errors in proportion.", "The states at the Fermi level are averaged over about 0.1 eV.", "The formation energy is relative to hcp Sc (ferromagnetic in r²SCAN, unlike the real metal; the moments lower that metal by about 40 meV per Sc atom), hcp Ru and diamond Si."], "structure": {"cell": {"a": 3.095, "b": 10.476, "c": 7.304}, "sites": [["Sc", "4c", 0, 0.0354, 0.25], ["Ru", "8f", 0, 0.3585, 0.0339], ["Si", "4c", 0, 0.7654, 0.25]], "relaxed_in": "r²SCAN", "before_relaxation": {"source": "a calculated one from the Alexandria database", "space_group": "Cmcm", "cell": {"a": 3.107, "b": 10.588, "c": 7.321}, "sites": [["Sc", "4c", 0, 0.0337, 0.25], ["Ru", "8f", 0, 0.3596, 0.0324], ["Si", "4c", 0, 0.7653, 0.25]]}}, "values": {"formation_energy_eV_per_atom": -0.708, "energy_above_hull_meV_per_atom": 42, "cohesive_energy_eV_per_atom": 6.03, "band_gap_eV": 0.0, "states_at_fermi_level_per_eV_per_atom": 0.46, "unenhanced_sommerfeld_coefficient_mJ_per_K2_per_mol_of_atoms": 1.09, "density_g_per_cm3": 7.72, "volume_Å3_per_atom": 14.8, "magnetic_order": "none", "dimensions_of_bonding": 3, "is_polar": false, "nearest_neighbours_Å": {"Ru–Si": 2.42, "Sc–Ru": 2.82}, "neighbours": {"Sc": "8 Ru (4 at 2.82 and 4 at 2.88 Å), 3 Si (1 at 2.83 and 2 at 2.86 Å) and 2 Sc at 3.10 Å", "Ru": "3 Si (2 at 2.42 and 1 at 2.45 Å), 6 Ru at 2.79 to 3.16 Å and 4 Sc (2 at 2.82 and 2 at 2.88 Å)", "Si": "6 Ru (4 at 2.42 and 2 at 2.45 Å) and 3 Sc (1 at 2.83 and 2 at 2.86 Å)"}, "shortest_distances_of_other_pairs_Å": {"Si–Si": 3.1}, "lowest_mixture_of_other_formulas": [{"formula": "Sc2Ru5Si3", "space_group": "P4/mbm", "share_of_atoms": 0.625, "formation_energy_eV_per_atom": -0.788, "structure_is_by_analogy": true}, {"formula": "ScRu2", "space_group": "P6_3/mmc", "share_of_atoms": 0.188, "formation_energy_eV_per_atom": -0.404, "structure_is_from": "the Materials Project"}, {"formula": "ScRuSi", "space_group": "P-62m", "share_of_atoms": 0.188, "formation_energy_eV_per_atom": -0.969, "structure_is_from": "the Materials Project"}], "energy_above_that_mixture_meV_per_atom": 42}, "notes_on_the_results": {"notes": ["Another structure of this formula, one built by analogy with a form of ScRu₂Sn, in space group Fm-3m, lies 5 meV per atom above the crystal, which counts as a tie, and its volume is about 5% smaller.", "No lower state came from starting with parallel spins."]}, "run_times": {"relaxation_and_ground_state": ["The learned potential PET-MAD, first guess at the structure, which DFT may not use (8 atoms): 15 s on 4 vCPUs (AMD EPYC).", "r²SCAN single point, 5 runs (8 atoms): from 14 s (288 k-points, light settings) to 38 s (864 k-points) on 4 vCPUs (Intel Xeon), summing to 2.0 min.", "r²SCAN relaxation, 2 runs (8 atoms): 8 s (400 k-points, 6 steps) and 16 s (864 k-points, 4 steps) on 16 vCPUs (Intel Xeon).", "r²SCAN single point with band energies (8 atoms, 432 k-points, bands at 330 k-points): 14 s on 16 vCPUs (Intel Xeon).", "Together these used 19 vCPU-minutes."]}}